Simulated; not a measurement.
{"formula": "Sr4Ca3Zn", "space_group": "P4/mmm", "property": "orbital make-up of the electronic states", "method": {"name": "r²SCAN, with Löwdin's projections of the states", "program": "our DFT code", "known_error": "In our tests on 61 crystals, our DFT code and VASP agreed within 0.05 eV on a centre and 1 point on a share nine times in ten, but another choice of orbitals often changes a share by 10 to 60% of itself, and typically moves a centre by 0.1 eV, or by 0.3 for an early metal's d and 0.7 for a metal's p."}, "notes": ["Our DFT code projects the states on free atoms' orbitals, made orthogonal by Löwdin's method, and our own script averages over energy, so counts and shares are approximate.", "A shell's centre is the mean energy of the middle 80% of its filled states, over all its element's atoms, and its marks are the means around their 10% and 90% points. Its count includes its share of the bonds, so a formally empty shell has one too.", "In our tests against measurement (in arXiv:1505.05245 and arXiv:2007.11150), r²SCAN put the d states of Zn and Cd 1.6 to 3.2 eV too high.", "Energies are from the Fermi level, and states are counted down to −17 eV. A shell may have gaps between its marks, so its centre is a mean and needn't be a level. Weight in a distant band can pull a mark far out, and the centre too.", "Densities of states are of both spins, and are converged to about 5%, except beside narrow peaks and in dips. Those at the Fermi level are averaged over about 0.1 eV, so beside a steep edge they take in its tail.", "The rest of the states lies in shells that aren't named, such as most elements' outer s, or in no orbital, as between the atoms. Most metals' empty p shells aren't projected on, so their neighbours' counts and shares take in part of that weight.", "The empty d shells of Sr and Ca are projected on for the shares, and not for the counts.", "The d shells of Sr and Ca are wide enough to take in part of the neighbours' states, so their weight at the Fermi level can be too high."], "values": {"filled_shells": {"Zn 3d": {"electrons_per_atom": 10.0, "centre_eV": -7.1, "lower_mark_eV": -7.1, "upper_mark_eV": -7.1}}, "states_at_the_fermi_level_per_eV_per_atom": 1.17, "mean_states_per_eV_per_atom_in_ranges_from_the_fermi_level": {"−1.5 to 0 eV": 0.77, "−0.3 to 0 eV": 1.03, "0 to 0.3 eV": 1.06, "0 to 1.5 eV": 1.42}, "shares_at_the_fermi_level_percent": {"Sr 4d": 47, "Ca 3d": 24, "the rest": 30}, "states_at_the_fermi_level_per_eV_per_atom_of_its_element": {"Sr 4d": 1.09, "Ca 3d": 0.74, "Zn 3d": 0.007}}, "structure": {"cell": {"a": 4.022, "c": 21.828}, "sites": [["Sr", "2g", 0, 0, 0.1381], ["Sr", "2g", 0, 0, 0.4153], ["Ca", "1c", 0.5, 0.5, 0], ["Ca", "2h", 0.5, 0.5, 0.276], ["Zn", "1d", 0.5, 0.5, 0.5]], "relaxed_in": "r²SCAN", "starting_structure": "a calculated one from the Alexandria database"}, "ground_state": {"method": "r²SCAN", "program": "our DFT code", "energy_above_hull_meV_per_atom": 43, "magnetic_order": "none"}, "notes_on_the_results": {"notes": ["Within 1.5 eV of the Fermi level the density of states, per eV and atom and averaged over about 0.1 eV, is highest (1.92) at +0.95 eV. Within 1.5 eV of the Fermi level it is lowest (0.47) at the lower end of that range."]}, "run_times": {"this_property": ["Our DFT code, r²SCAN single point with density of states, 2 runs (8 atoms, 243 k-points, 768-point k-mesh for the density of states): 15 to 17 s each on 16 vCPUs (AMD EPYC).", "Of these, the runs added for the analysis of the shells (methods run: r²SCAN) used 4.5 vCPU-minutes.", "Of these, the runs added for the analysis of the Fermi level (methods run: r²SCAN) used 4.0 vCPU-minutes.", "A calculation may also rest on runs that weren't added for it."]}}